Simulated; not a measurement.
{"formula": "Y2ScIn2", "space_group": "Immm", "property": "Bader charges", "method": {"name": "r²SCAN, with Bader's analysis of the density", "program": "our DFT code", "known_error": "In our tests on over 100 crystals, our DFT code's and VASP's mean charges of an element differed by 0.01 e in the median, and by about 0.3 e at most, in perchlorates, where our DFT code's match a calculation with all the electrons."}, "notes": ["A Bader charge is not an oxidation state: in a salt it's usually smaller, and in an alloy it also counts how the atoms share the space.", "Our own script averages the atoms' charges, and gives any maximum of the density on a bond between two like atoms of a non-metal or metalloid to those atoms.", "Electrons between the atoms, as in an electride, count as an atom's unless the density has a maximum there.", "The remaining notes are on the crystal's structure and ground state.", "r²SCAN can give a metal moments that are too large, or that the real one lacks, and can choose the wrong order."], "structure": {"cell": {"a": 4.576, "b": 6.542, "c": 9.25}, "sites": [["Y", "4i", 0, 0, 0.3021], ["Sc", "2b", 0, 0.5, 0.5], ["In", "4g", 0, 0.2768, 0]], "relaxed_in": "r²SCAN", "starting_structure": "a calculated one from the Alexandria database"}, "values": {"mean_charges_e": {"Y": 1.5, "Sc": 1.11, "In": -2.05}, "mean_basin_volumes_Å3": {"Y": 19.9, "Sc": 17.8, "In": 40.5}}, "ground_state": {"method": "r²SCAN", "program": "our DFT code", "energy_above_hull_meV_per_atom": 57, "magnetic_order": "ferromagnetic"}, "run_times": {"this_property": ["Our DFT code, r²SCAN single point with Bader charges (5 atoms, 648 k-points, spin-polarised): 1.8 min on 4 vCPUs (Intel Xeon)."]}}